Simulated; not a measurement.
{"formula": "CaC2", "space_group": "I4/mmm", "property": "infrared spectrum", "method": {"name": "r²SCAN, from the harmonic vibrations at Γ and the Born charges", "program": "dft", "known_error": "In our tests of r²SCAN on 200 measured infrared and Raman lines of 41 crystals, half of the frequencies were within 1.6% and nine in ten within 7%, soft ones worst, but no intensity was compared with a measurement."}, "notes": ["By symmetry, the optical modes are A1g + Eg, seen in Raman spectra alone; and A2u + Eu, seen in infrared spectra alone.", "Only a few kinds of bond are examined in naming a mode's motion, so it may also stretch others.", "The lines are at their harmonic, transverse frequencies. Stability away from Γ wasn't calculated. Intensities are areas, averaged over directions and for a mole of the formula as it's written. A relative one has the largest as 100, and is null where symmetry forbids the line. Brackets give the direction of the field that is absorbed. Only the main shares of the kinetic energy are given.", "The remaining notes are on the crystal's structure and ground state.", "The gap in r²SCAN is typically 20 to 30% too narrow, by our tests."], "values": {"infrared_active_lines": 2, "strongest_line_cm-1": 232, "its_intensity_km_per_mol": 701, "total_intensity_km_per_mol": 974, "highest_polar_longitudinal_frequency_cm-1": 404, "lines": [{"frequency_cm-1": 232, "symmetry": "Eu (⊥ c)", "relative_intensity": 100, "raman_active": false, "kinetic_energy": "C 63%, Ca 37%", "motion": "shifts C₂ groups"}, {"frequency_cm-1": 309, "symmetry": "A2u (∥ c)", "relative_intensity": 39, "raman_active": false, "kinetic_energy": "C 63%, Ca 37%", "motion": "shifts C₂ groups"}, {"frequency_cm-1": 314, "symmetry": "Eg", "relative_intensity": null, "raman_active": true, "kinetic_energy": "C 100%", "motion": "turns C₂ groups"}, {"frequency_cm-1": 1910, "symmetry": "A1g", "relative_intensity": null, "raman_active": true, "kinetic_energy": "C 100%", "motion": "stretches C–C"}]}, "structure": {"cell": {"a": 3.866, "c": 6.393}, "sites": [["Ca", "2a", 0, 0, 0], ["C", "4e", 0, 0, 0.4021]], "relaxed_in": "r²SCAN", "starting_structure": "a calculated one from the Materials Project"}, "measured": ["The measured highest Raman-active phonon that isn't an LO mode is 1864 cm⁻¹, at room temperature, by Raman scattering, on a powder (Konar, thesis, 2012).", "A measured frequency includes anharmonicity, which a harmonic one leaves out, and a mode that the measurement doesn't see can lie higher."], "ground_state": {"method": "r²SCAN", "program": "dft", "energy_above_hull_meV_per_atom": 94, "magnetic_order": "none"}, "notes_on_the_results": {"notes": ["The Born charges, as means over directions and each element's atoms, are 2.23 for Ca and −1.12 for C."]}, "run_times": {"this_property": ["r²SCAN DFPT Γ-point phonons, permittivity and Born charges with their ground state (3 atoms, 7×7×7 k-mesh, further k-points of its own for the field's response): 14 s on 4 vCPUs (AMD EPYC)."]}}